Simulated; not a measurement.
{"material": "amorphous W₈₀Si₂₀", "nominal_atomic_percent": {"Si": 20.0, "W": 80.0}, "how_its_cells_were_made": "The learned potential PET-MAD-S 1.6 cooled 6 melts of about 100 atoms (starting temperature 3100 to 3500 K) at 34 to 38 K/ps, with its pressure corrected to DFT's, to 45% of their starting temperature, and then to 300 K in a few ps. VASP, in r²SCAN at one k-point, without spin, then relaxed each glass's atoms and volume at 0 K. So fast a quench leaves more disorder than a real glass has, and the composition may really crystallise or unmix.", "cell": "Number 5 of 6. One cell's values scatter about the glass's.", "atoms_in_the_cell": {"Si": 20, "W": 80}, "structure": {"method": "A learned potential's quench, relaxed in r²SCAN by VASP.", "cubic_cell_side_angstrom": 11.602, "positions_angstrom": {"Si": [[4.83, 7.15, 11.28], [8.47, 3.86, 9.66], [1.8, 3.75, 10.5], [8.53, 7.53, 7.81], [11.6, 8.38, 11.11], [7.67, 6.34, 10.44], [11.26, 0.63, 0.84], [6.97, 11.09, 4.3], [6.53, 7.66, 3.22], [9.63, 8.95, 2.81], [2.94, 3.79, 6.5], [8.04, 4.28, 2.54], [8.38, 0.44, 1.49], [4.83, 2.38, 0.4], [3.33, 11.59, 8.9], [7.13, 8.84, 6.15], [10.79, 5.31, 2.07], [6.83, 1.89, 10.09], [8.73, 11.38, 9.19], [6.36, 1.25, 6.21]], "W": [[4.47, 9.48, 1.04], [5.0, 5.36, 6.51], [1.6, 2.55, 8.25], [5.84, 0.28, 8.56], [6.95, 11.17, 11.14], [3.66, 4.89, 8.8], [5.02, 3.16, 5.12], [2.45, 2.18, 1.22], [2.83, 7.18, 9.52], [7.34, 9.75, 2.1], [1.17, 11.06, 7.76], [10.0, 6.19, 9.45], [5.75, 0.4, 1.82], [0.4, 3.59, 3.54], [9.44, 1.52, 10.91], [6.62, 5.8, 1.11], [9.61, 4.52, 4.5], [3.86, 0.11, 11.39], [4.78, 0.73, 4.23], [6.07, 4.23, 10.61], [6.93, 8.54, 11.47], [3.11, 5.34, 4.34], [2.4, 6.66, 6.66], [1.29, 10.3, 0.93], [1.24, 1.14, 10.48], [11.18, 10.72, 10.03], [9.73, 2.4, 2.4], [8.26, 2.05, 7.95], [9.21, 8.72, 9.97], [4.78, 9.4, 9.9], [3.87, 2.36, 9.78], [9.19, 4.53, 0.24], [8.84, 6.69, 3.22], [9.75, 4.35, 7.37], [0.44, 0.93, 3.25], [2.15, 9.78, 10.14], [9.33, 7.23, 0.7], [7.3, 2.1, 3.72], [9.58, 8.77, 5.24], [3.67, 1.22, 6.74], [7.73, 6.44, 5.76], [10.14, 9.72, 7.67], [11.06, 11.19, 5.67], [1.86, 5.3, 1.97], [2.94, 11.34, 2.59], [0.37, 5.78, 11.26], [7.26, 2.57, 0.86], [7.12, 9.53, 8.62], [6.21, 5.25, 3.96], [5.26, 10.41, 6.33], [0.48, 8.17, 8.64], [9.86, 10.07, 0.67], [0.83, 8.81, 5.9], [10.76, 6.79, 6.59], [9.99, 2.07, 5.38], [7.11, 5.33, 8.2], [3.11, 9.19, 7.45], [4.86, 7.57, 5.23], [2.74, 2.44, 3.95], [0.39, 6.49, 4.24], [1.02, 1.73, 5.83], [2.45, 7.68, 0.52], [2.4, 8.37, 3.22], [0.5, 4.37, 5.98], [4.95, 9.64, 3.61], [10.94, 3.39, 9.66], [0.85, 5.26, 8.42], [2.42, 10.97, 5.18], [9.35, 11.43, 3.69], [4.62, 3.8, 2.42], [0.21, 9.94, 3.43], [4.31, 6.79, 2.36], [3.72, 4.91, 0.07], [0.09, 7.74, 1.88], [5.59, 3.05, 7.92], [5.21, 7.54, 7.97], [7.45, 3.69, 5.99], [8.29, 11.26, 6.55], [0.03, 3.17, 0.75], [10.74, 1.13, 8.04]]}}, "density": {"method": "The volume that VASP's r²SCAN gave after the learned potential's quench.", "known_error": "Against 31 measured amorphous metals it was 3% high on average, and its root-mean-square error in a change was 9%.", "g_per_cm3": 16.2}, "resistivity": {"method": "Calculated by the Kubo–Greenwood formula, in r²SCAN without spin, by our plane-wave PAW DFT code, at 500 eV on a shifted 3×3×3 mesh. The formula's delta function is broadened to a half-width of 0.1 eV at 1/e of its height. The conductivity is averaged over the axes. The structure is VASP's relaxed one, with no thermal motion, so the temperature enters only by the Fermi function. Spin–orbit coupling, localisation beyond the cell, and a real sample's impurities, voids and surfaces are left out.", "known_error": "It narrowly missed our bar on 93 measured amorphous metals with under 40% of Mn, Fe and Co. It was about 10% low on average, and the root-mean-square error of the logarithm was 26% (32% among films), against 53% for one constant. By a split made afterwards, the 71 that are based on transition metals give 21% against 28%, with 83% of clearly different pairs in the right order, where our bar is 85%. All ten that measure over 300 µΩ cm came out at 0.4 to 0.7 of that. Only one of the 93 held nitrogen, and none was a boride or phosphide of an early transition metal.", "cautions": ["Some of these results are doubtful; see the notes after them."], "at_300_k_microohm_cm": 163.0, "at_other_broadenings_microohm_cm": {"0.05 eV": 179.0, "0.2 eV": 158.0, "0.4 eV": 152.0}, "notes_on_the_results": {"cautions": ["In this cell, the program found no broadening at which the conductivity is level at 300 K.", "Among the checked alloys that were calculated at 100 to 200 µΩ cm, one constant did as well as this method (22%), so a small difference from another such alloy may not be real."]}}, "density_of_states": {"method": "Our sums over the same levels, in r²SCAN without spin, by our plane-wave PAW DFT code, each broadened by exp(−x²/s²) with s = 0.15 eV, and counting both spins.", "known_error": "It wasn't checked against measurements. A measured Sommerfeld coefficient is larger than the bare one, by the electrons' coupling to vibrations and spins.", "at_the_fermi_level_per_ev_and_atom": 0.56}, "run_times": ["r²SCAN ground state and Kubo–Greenwood sums in our DFT code (100 atoms): 229 s on 16 vCPUs (AMD EPYC)."]}